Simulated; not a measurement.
{"formula": "ScMg2Rh", "space_group": "P4mm", "property": "plasma frequency and Fermi velocity", "method": {"name": "r²SCAN", "program": "The DFT code and BoltzTraP2 26.3.1", "known_error": "In our tests on 28 metals, its plasma frequencies missed the measured ones by 13% in the median and were mostly too high, most of all in the magnets Fe and FeSn, at 1.7 and 2.6 times the measured."}, "notes": ["BoltzTraP2 interpolated the bands from 594 irreducible k-points. The sums over the Fermi surface are at 300 K, without spin–orbit coupling. The plasma frequency is Drude's, unscreened. All electrons are taken to have one mean free path λ, which isn't calculated. Correlations that make electrons heavier are left out."], "values": {"plasma_frequency_eV": 4.24, "rms_fermi_velocity_1e5_m_per_s": 5.44, "resistivity_times_mean_free_path_1e-16_ohm_m2": 15.9, "lowest_plasma_frequency_eV": 3.77, "highest_plasma_frequency_eV": 5.05, "resistivity_times_mean_free_path_along_best_axis_1e-16_ohm_m2": 11.5, "resistivity_times_mean_free_path_along_worst_axis_1e-16_ohm_m2": 19.7}, "structure": {"cell": {"a": 3.198, "c": 7.609}, "sites": [["Sc", "1a", 0, 0, 0], ["Mg", "1a", 0, 0, 0.3987], ["Mg", "1b", 0.5, 0.5, 0.6837], ["Rh", "1b", 0.5, 0.5, 0.1931]], "relaxed_in": "r²SCAN", "starting_structure": "a calculated one from the Alexandria database"}, "ground_state": {"method": "r²SCAN", "program": "dft", "energy_above_hull_meV_per_atom": 67, "magnetic_order": "none"}, "notes_on_the_results": {"notes": ["The plasma frequency is 3.77 eV in the ab plane and 5.05 along c, with a root mean square of 4.24. On their own k-mesh, these sums have 0.45 states per eV and atom at the Fermi level.", "The resistivity times λ is 19.7 × 10⁻¹⁶ Ω m² in the ab plane and 11.5 along c, with a harmonic mean of 15.9."]}, "run_times": {"this_property": ["r²SCAN single point with band energies, 5 runs (4 atoms, 576 k-points): from 15 s (bands at 105 k-points) to 29 s (bands at 320 k-points) on 4 vCPUs (Intel Xeon), summing to 99 s.", "BoltzTraP2, band interpolation and Boltzmann transport, 3 runs (4 atoms, 6 bands): from 10 s (252 irreducible k-points) to 11 s (105 irreducible k-points) on 4 vCPUs (Intel Xeon), summing to 31 s.", "Together these used 8.7 vCPU-minutes."]}}